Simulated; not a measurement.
{"formula": "Rb5ThF9", "space_group": "Cmc2_1", "property": "relaxed structure and formation energy", "method": {"name": "r²SCAN", "program": "our DFT code", "known_error": "On oxides and halides in our tests, it missed measured formation enthalpies by 0.07 eV per atom and volumes by 1% on average. Its competing phases and elements may have used any of our builds. Put on one zero, their energies agreed within 0.13 meV per atom in nine of ten, but about one magnetic run in fifty ended in another state."}, "notes": ["A learned potential took the relaxation's first steps, and DFT finished it. No distortion of lower symmetry was looked for, except any that an order of spins or orbitals brings, so the crystal may be unstable against one.", "The values with spin–orbit coupling rest on a further run, with no atom moved. All the others leave it out. In our tests on ThN and ThTe, the coupling raised the formation energy by 0.01 eV per atom in our DFT code, but by 0.06 and 0.03 in VASP.", "The hull is built from a list of measured and predicted phases of these elements, in the same method. Most of those were relaxed by a learned potential and then loosely by DFT, which in a few left the potential's cell as it was.", "In our tests the cohesive energies of Th to Cm missed by up to 1 eV per atom.", "A label such as Rb1 counts that element's sites, in the structure's order.", "The formation energy is relative to bcc Rb, fcc Th and F₂ molecules.", "Our list of phases has no other structure of this formula, so none was compared.", "Thorium has no stable isotope, so this crystal is radioactive.", "The gap of a halide in r²SCAN is typically 25 to 35% too narrow, by our tests."], "values": {"formation_energy_eV_per_atom": -3.48, "energy_above_hull_meV_per_atom": 0, "cohesive_energy_eV_per_atom": 4.65, "band_gap_eV": 6.6, "gap_is_direct": false, "least_direct_gap_eV": 6.61, "density_g_per_cm3": 4.6, "volume_Å3_per_atom": 20.0, "magnetic_order": "none", "formation_energy_with_spin_orbit_eV_per_atom": -3.481, "band_gap_with_spin_orbit_eV": 6.6, "least_direct_gap_with_spin_orbit_eV": 6.6, "dimensions_of_bonding": 3, "is_polar": true, "nearest_neighbours_Å": {"Th–F": 2.31, "Rb–F": 2.73}, "neighbours": {"Rb1": "7 F at 2.76 to 3.10 Å [1 more F at 3.72 Å]", "Rb2 and Rb3": "8 F at 2.73 to 3.25 Å", "Th": "8 F at 2.31 to 2.42 Å [ThF₈ triangular dodecahedron]", "F1": "6 Rb at 2.73 to 3.00 Å", "F2": "1 Th at 2.42 Å and 5 Rb (2 at 2.76, 2 at 2.94 and 1 at 3.10 Å)", "F3, F4, F5, F6 and F7": "1 Th at 2.31 to 2.40 Å and 4 Rb at 2.76 to 3.25 Å"}, "shortest_distances_of_other_pairs_Å": {"Rb–Rb": 3.62, "Rb–Th": 3.94}, "lowest_mixture_of_other_formulas": [{"formula": "Rb2ThF6", "space_group": "P-62m", "share_of_atoms": 0.6, "formation_energy_eV_per_atom": -3.876, "structure_is_from": "the Materials Project"}, {"formula": "RbF", "space_group": "Fm-3m", "share_of_atoms": 0.4, "formation_energy_eV_per_atom": -2.87, "structure_is_from": "the Materials Project"}], "energy_above_that_mixture_meV_per_atom": -6}, "structure": {"cell": {"a": 8.249, "b": 13.285, "c": 10.947}, "sites": [["Rb", "4a", 0, 0.0779, 0], ["Rb", "8b", 0.244, 0.1395, 0.3425], ["Rb", "8b", 0.2457, 0.3971, 0.191], ["Th", "4a", 0, 0.3368, 0.5398], ["F", "4a", 0, 0.019, 0.2524], ["F", "4a", 0, 0.1555, 0.5145], ["F", "4a", 0, 0.2535, 0.7349], ["F", "4a", 0, 0.3009, 0.3332], ["F", "4a", 0, 0.4537, 0.6958], ["F", "8b", 0.175, 0.4635, 0.4692], ["F", "8b", 0.2351, 0.2187, 0.0615]], "relaxed_in": "r²SCAN", "before_relaxation": {"source": "a guess, made by putting other elements into another crystal's structure, and relaxing or resizing it with learned potentials", "space_group": "Cmc2_1", "cell": {"a": 8.215, "b": 13.294, "c": 11.029}, "sites": [["Rb", "4a", 0, 0.0758, 0], ["Rb", "8b", 0.244, 0.1389, 0.3402], ["Rb", "8b", 0.2455, 0.3943, 0.1884], ["Th", "4a", 0, 0.3396, 0.5365], ["F", "4a", 0, 0.0169, 0.252], ["F", "4a", 0, 0.159, 0.5119], ["F", "4a", 0, 0.2577, 0.7306], ["F", "4a", 0, 0.3016, 0.331], ["F", "4a", 0, 0.4574, 0.6912], ["F", "8b", 0.1756, 0.4651, 0.4649], ["F", "8b", 0.2337, 0.2156, 0.0611]]}}, "notes_on_the_results": {"notes": ["The relaxed crystal is itself among the listed phases, one built by analogy with a form of K₅ThF₉.", "No moments survive from a start with parallel spins.", "The band gap is indirect, from the zone-boundary point k = (0, 1, 0) to Γ. The least direct gap lies at Γ. Here k is in the reciprocal axes of the conventional cell."]}, "run_times": {"relaxation_and_ground_state": ["The learned potential PET-MAD, first guess at the structure, which DFT may not use (30 atoms): 15 s on 4 vCPUs (AMD EPYC).", "Our DFT code, r²SCAN single point, 2 runs (30 atoms): 9 s (3×3×3 k-mesh, spin-polarised) and 36 s (60 k-points) on 16 vCPUs.", "Our DFT code, r²SCAN single point (30 atoms, 16 k-points): 23 s on 4 vCPUs (Intel Xeon).", "Our DFT code, r²SCAN relaxation (30 atoms, 3×3×3 k-mesh, 4 steps): 25 s on 16 vCPUs (Intel Xeon).", "Our DFT code, r²SCAN single point with band energies, 2 runs (30 atoms, 3×3×3 k-mesh): 7 s (bands at 8 k-points) and 41 s (bands at 40 k-points) on 16 vCPUs.", "Our DFT code, r²SCAN+SOC single point with band energies (30 atoms, 16 k-points, bands at 12 k-points): 60 s on 16 vCPUs (Intel Xeon).", "Together these used 50 vCPU-minutes."]}}